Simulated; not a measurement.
{"formula": "PbSbO(PO4)", "space_group": "P-1", "property": "electric field gradients and quadrupole couplings", "method": {"name": "r²SCAN", "program": "dft", "known_error": "In our tests on 74 crystals, 83 quadrupole couplings of various elements lay typically 10% from the measured ones, and within 25% four times in five, though small ones can be far off."}, "notes": ["The gradients are for atoms at rest. Vzz is the tensor's principal value of largest size. A coupling is the size of eQVzz/h, for the isotope's tabulated quadrupole moment Q (Stone, IAEA, INDC(NDS)-0833, 2021). A site's number counts its element's sites in the structure's order.", "Spin–orbit coupling is left out, which can move the gradients at and beside Pb and Sb. In our tests it moved some heavy elements' by next to nothing, and Bi's in Bi₂Se₃ by over half.", "We haven't compared a gradient at Pb with measurement, so the known error doesn't cover it.", "The remaining notes are on the crystal's structure and ground state.", "The gap in r²SCAN is typically 20 to 30% too narrow, by our tests.", "With spin–orbit coupling a gap in r²SCAN is usually too narrow, so it needn't be nearer the real one than the gap without."], "caution": "Some of these results are doubtful; see the notes after them.", "structure": {"cell": {"a": 6.009, "b": 6.804, "c": 6.875, "alpha": 105.19, "beta": 105.23, "gamma": 108.03}, "sites": [["Pb", "2i", 0.1597, 0.3331, 0.1394], ["Sb", "2i", 0.3866, 0.9518, 0.7367], ["P", "2i", 0.184, 0.3612, 0.6688], ["O", "2i", 0.0018, 0.6247, 0.2161], ["O", "2i", 0.0385, 0.1951, 0.4297], ["O", "2i", 0.2707, 0.9438, 0.9821], ["O", "2i", 0.3356, 0.5879, 0.666], ["O", "2i", 0.3721, 0.2831, 0.7947]], "relaxed_in": "r²SCAN", "starting_structure": "a guess, made by putting other elements into another crystal's structure, and relaxing or resizing it with learned potentials"}, "values": {"sites": {"Pb": {"Vzz_1e21_V_per_m2": -13.4, "asymmetry": 0.88}, "Sb": {"Vzz_1e21_V_per_m2": -44.3, "asymmetry": 0.27, "Vzz_axis": "towards a neighbouring O", "isotope": "121Sb", "quadrupole_coupling_size_MHz": 582, "highest_NQR_line_MHz": 172}, "P": {"Vzz_1e21_V_per_m2": -0.59, "asymmetry": 0.87}, "O1": {"Vzz_1e21_V_per_m2": 7.89, "asymmetry": 0.37, "isotope": "17O", "quadrupole_coupling_size_MHz": 4.89, "highest_NQR_line_MHz": 1.43}, "O2": {"Vzz_1e21_V_per_m2": 8.51, "asymmetry": 0.54, "isotope": "17O", "quadrupole_coupling_size_MHz": 5.27, "highest_NQR_line_MHz": 1.5}, "O3": {"Vzz_1e21_V_per_m2": 6.34, "asymmetry": 0.84, "isotope": "17O", "quadrupole_coupling_size_MHz": 3.93, "highest_NQR_line_MHz": 1.07}, "O4": {"Vzz_1e21_V_per_m2": 9.44, "asymmetry": 0.24, "isotope": "17O", "quadrupole_coupling_size_MHz": 5.85, "highest_NQR_line_MHz": 1.73}, "O5": {"Vzz_1e21_V_per_m2": 9.41, "asymmetry": 0.24, "isotope": "17O", "quadrupole_coupling_size_MHz": 5.83, "highest_NQR_line_MHz": 1.73}}}, "ground_state": {"method": "r²SCAN", "program": "dft", "energy_above_hull_meV_per_atom": 1, "magnetic_order": "none"}, "notes_on_the_results": {"notes": ["By Löwdin's projections, Sb's p orbital along the axis of Vzz holds 0.79 electrons, and the two across it 0.50 each on average. These counts move charge from anions to cations, so they compare only between sites with like neighbours, and to about 0.03 electron. In our tests such counts followed large changes of a gradient, but not always those of about 10%.", "Where the asymmetry is near 1, Vzz's sign and axis say little."]}, "run_times": {"this_property": ["r²SCAN single point with electric field gradients (16 atoms, 180 k-points): 9 s on 16 vCPUs (AMD EPYC).", "r²SCAN single point (16 atoms, 180 k-points): 14 s on 16 vCPUs (AMD EPYC).", "Together these used 6.1 vCPU-minutes."]}}